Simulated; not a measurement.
{"formula": "C6H3KN8O9", "space_group": "P-1", "property": "Bader charges", "method": {"name": "r²SCAN+rVV10, with Bader's analysis of the density", "program": "our DFT code", "known_error": "In our tests on over 100 crystals, our DFT code's and VASP's mean charges of an element differed by 0.01 e in the median, and by about 0.3 e at most, in perchlorates, where our DFT code's match a calculation with all the electrons."}, "notes": ["Sites are numbered by element in the order of the structure's list, and are given only where an element's atoms differ by 0.05 e or more.", "A Bader charge is not an oxidation state: in a salt it's usually smaller, and in an alloy it also counts how the atoms share the space.", "Our own script averages the atoms' charges, and gives any maximum of the density on a bond between two like atoms of a non-metal or metalloid to those atoms.", "The remaining notes are on the crystal's structure and ground state.", "The gap in r²SCAN+rVV10 is typically 20 to 30% too narrow, by our tests."], "caution": "The crystal's structure or ground state is in some doubt; see the notes after the results.", "structure": {"cell": {"a": 7.259, "b": 8.772, "c": 10.548, "alpha": 107.11, "beta": 93.77, "gamma": 109.57}, "sites": [["K", "2i", 0.0217, 0.2637, 0.431], ["C", "2i", 0.0436, 0.222, 0.9501], ["C", "2i", 0.1156, 0.2225, 0.0772], ["C", "2i", 0.1619, 0.8307, 0.058], ["C", "2i", 0.3243, 0.8588, 0.1601], ["C", "2i", 0.3371, 0.7766, 0.254], ["C", "2i", 0.4702, 0.1282, 0.6703], ["O", "2i", 0.0709, 0.1851, 0.7315], ["O", "2i", 0.0541, 0.54, 0.1723], ["O", "2i", 0.1966, 0.6157, 0.3807], ["O", "2i", 0.2234, 0.0341, 0.4884], ["O", "2i", 0.2188, 0.5764, 0.6485], ["O", "2i", 0.3148, 0.3835, 0.887], ["O", "2i", 0.3465, 0.3002, 0.2646], ["O", "2i", 0.4096, 0.3051, 0.5661], ["O", "2i", 0.4393, 0.2561, 0.0693], ["N", "2i", 0.0308, 0.8287, 0.8584], ["N", "2i", 0.152, 0.2671, 0.8497], ["N", "2i", 0.1952, 0.8585, 0.9404], ["N", "2i", 0.1884, 0.6364, 0.2707], ["N", "2i", 0.3153, 0.263, 0.1412], ["N", "2i", 0.3625, 0.1582, 0.5675], ["N", "2i", 0.3752, 1.0035, 0.7166], ["N", "2i", 0.5003, 0.0108, 0.8197], ["H", "2i", 0.1792, 0.5541, 0.729], ["H", "2i", 0.3314, 0.9029, 0.9089], ["H", "2i", 0.3627, 0.6185, 0.6668]], "relaxed_in": "r²SCAN+rVV10", "starting_structure": "a measured one from the Crystallography Open Database"}, "values": {"mean_charges_e": {"K": 0.9, "C": 0.63, "O": -0.55, "N": -0.18, "H": 0.59}, "charges_of_unlike_sites_e": {"C1": 0.41, "C2": 0.93, "C3": 0.54, "C4": 0.58, "C5": 0.43, "C6": 0.92, "O1": -0.48, "O2": -0.52, "O3": -0.48, "O4": -0.49, "O5": -1.2, "O6": -0.44, "O7": -0.48, "O8": -0.45, "O9": -0.45, "N1": -0.64, "N2": 0.35, "N3": -0.81, "N4": 0.28, "N5": 0.36, "N6": 0.34, "N7": -0.67, "N8": -0.68, "H1": 0.59, "H2": 0.56, "H3": 0.61}, "mean_basin_volumes_Å3": {"K": 19.6, "C": 7.9, "O": 15.8, "N": 9.9, "H": 2.2}}, "ground_state": {"method": "r²SCAN+rVV10", "program": "our DFT code", "energy_above_hull_meV_per_atom": 666, "magnetic_order": "none"}, "notes_on_the_results": {"notes": ["The remaining notes are on the crystal's structure and ground state.", "Its volume ends 7% smaller than in the measured structure from which it began."]}, "run_times": {"this_property": ["Our DFT code, r²SCAN+rVV10 single point with Bader charges (54 atoms, 72 k-points): 53 s on 16 vCPUs (AMD EPYC)."]}}